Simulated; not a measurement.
{"formula": "Rb2GeS3", "space_group": "C2/m", "property": "Bader charges", "method": {"name": "r²SCAN+rVV10, with Bader's analysis of the density", "program": "our DFT code", "known_error": "In our tests on over 100 crystals, our DFT code's and VASP's mean charges of an element differed by 0.01 e in the median, and by about 0.3 e at most, in perchlorates, where our DFT code's match a calculation with all the electrons."}, "notes": ["Sites are numbered by element in the order of the structure's list, and are given only where an element's atoms differ by 0.05 e or more.", "A Bader charge is not an oxidation state: in a salt it's usually smaller, and in an alloy it also counts how the atoms share the space.", "Our own script averages the atoms' charges, and gives any maximum of the density on a bond between two like atoms of a non-metal or metalloid to those atoms.", "The remaining notes are on the crystal's structure and ground state.", "The gap in r²SCAN+rVV10 is typically 20 to 30% too narrow, by our tests."], "caution": "The crystal's structure or ground state is in some doubt; see the notes after the results.", "structure": {"cell": {"a": 13.328, "b": 6.864, "c": 9.581, "beta": 124.89}, "sites": [["Rb", "4i", 0.082, 0, 0.3626], ["Rb", "4i", 0.3059, 0, 0.1844], ["Ge", "4i", 0.3804, 0, 0.8144], ["S", "4g", 0, 0.2552, 0], ["S", "4i", 0.2035, 0, 0.7739], ["S", "4i", 0.3873, 0, 0.5949]], "relaxed_in": "r²SCAN+rVV10", "starting_structure": "a measured one from the Crystallography Open Database"}, "values": {"mean_charges_e": {"Rb": 0.83, "Ge": 1.41, "S": -1.02}, "charges_of_unlike_sites_e": {"S1": -0.95, "S2": -1.07, "S3": -1.05}, "mean_basin_volumes_Å3": {"Rb": 28.8, "Ge": 13.3, "S": 36.2}}, "ground_state": {"method": "r²SCAN+rVV10", "program": "our DFT code", "energy_above_hull_meV_per_atom": 0, "magnetic_order": "none"}, "notes_on_the_results": {"notes": ["The remaining notes are on the crystal's structure and ground state.", "Learned potentials relaxed some other structures of this formula and put them higher, and DFT didn't calculate them, so one may still be lower."]}, "run_times": {"this_property": ["Our DFT code, r²SCAN+rVV10 single point with Bader charges (12 atoms, 108 k-points): 9 s on 16 vCPUs (AMD EPYC)."]}}